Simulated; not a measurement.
{"formula": "MgZrIr4Zn2", "space_group": "P4/mmm", "property": "plasma frequency and Fermi velocity", "method": {"name": "r²SCAN", "program": "The DFT code and BoltzTraP2 26.3.1", "known_error": "In our tests on 28 metals, its plasma frequencies missed the measured ones by 13% in the median and were mostly too high, most of all in the magnets Fe and FeSn, at 1.7 and 2.6 times the measured."}, "notes": ["BoltzTraP2 interpolated the bands from 396 irreducible k-points. The sums over the Fermi surface are at 300 K, without spin–orbit coupling. The plasma frequency is Drude's, unscreened. All electrons are taken to have one mean free path λ, which isn't calculated. Correlations that make electrons heavier are left out."], "structure": {"cell": {"a": 4.377, "c": 6.197}, "sites": [["Mg", "1a", 0, 0, 0], ["Zr", "1d", 0.5, 0.5, 0.5], ["Ir", "4i", 0, 0.5, 0.2411], ["Zn", "1b", 0, 0, 0.5], ["Zn", "1c", 0.5, 0.5, 0]], "relaxed_in": "r²SCAN", "starting_structure": "a calculated one from the Open Quantum Materials Database"}, "values": {"plasma_frequency_eV": 5.71, "rms_fermi_velocity_1e5_m_per_s": 7.65, "resistivity_times_mean_free_path_1e-16_ohm_m2": 11.9, "lowest_plasma_frequency_eV": 5.69, "highest_plasma_frequency_eV": 5.74, "resistivity_times_mean_free_path_along_best_axis_1e-16_ohm_m2": 11.7, "resistivity_times_mean_free_path_along_worst_axis_1e-16_ohm_m2": 12.1}, "ground_state": {"method": "r²SCAN", "program": "dft", "energy_above_hull_meV_per_atom": 65, "magnetic_order": "none"}, "notes_on_the_results": {"notes": ["The plasma frequency is 5.69 eV in the ab plane and 5.74 along c, with a root mean square of 5.71. On their own k-mesh, these sums have 0.32 states per eV and atom at the Fermi level.", "The resistivity times λ is 12.1 × 10⁻¹⁶ Ω m² in the ab plane and 11.7 along c, with a harmonic mean of 11.9."]}, "run_times": {"this_property": ["r²SCAN single point with band energies, 2 runs (8 atoms, 392 k-points): 21 s (bands at 75 k-points) and 24 s (bands at 168 k-points) on 4 vCPUs (Intel Xeon).", "r²SCAN single point with band energies, 3 runs (8 atoms, 392 k-points): from 7 s (bands at 396 k-points) to 9 s (bands at 320 k-points) on 16 vCPUs, summing to 23 s.", "BoltzTraP2, band interpolation and Boltzmann transport, 3 runs (8 atoms, 6 bands): from 8 s (396 irreducible k-points) to 11 s (168 irreducible k-points) on 4 vCPUs (AMD EPYC), summing to 29 s.", "Together these used 11 vCPU-minutes."]}}